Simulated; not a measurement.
{"formula": "C10H23N2O2PS2", "space_group": "P-1", "property": "band gap", "method": {"name": "HSE06, without phonons or spin–orbit coupling, but for the values that name the coupling", "program": "dft", "known_error": "In our tests on crystals of molecules or rare-gas atoms, HSE06's gap was 2 to 4.6 eV narrower than our G₀W₀'s and 3.8 narrower than one measured band gap, though 0.3 above one edge of absorption."}, "notes": ["Coordinates of k are in the reciprocal axes of the conventional cell."], "values": {"band_gap_eV": 4.81, "gap_type": "direct", "valence_top_at": "zone-boundary point k = (0.5, 0, 0)", "conduction_bottom_at": "zone-boundary point k = (0.5, 0, 0)", "least_direct_gap_eV": 4.81, "band_gap_with_spin_orbit_eV": 4.81}, "structure": {"cell": {"a": 8.625, "b": 9.328, "c": 10.048, "alpha": 92.85, "beta": 100.74, "gamma": 94.84}, "sites": [["C", "2i", 0.003, 0.057, 0.1798], ["C", "2i", 0.0582, 0.214, 0.1709], ["C", "2i", 0.1814, 0.3391, 0.7077], ["C", "2i", 0.2023, 0.2677, 0.277], ["C", "2i", 0.2209, 0.4034, 0.8523], ["C", "2i", 0.2402, 0.8927, 0.4706], ["C", "2i", 0.3422, 0.3282, 0.9443], ["C", "2i", 0.3795, 0.8153, 0.5387], ["C", "2i", 0.399, 0.6776, 0.4589], ["C", "2i", 0.4007, 0.8659, 0.787], ["H", "2i", 0.0277, 0.9598, 0.721], ["H", "2i", 0.0801, 0.2328, 0.0691], ["H", "2i", 0.1004, 0.9787, 0.8989], ["H", "2i", 0.0981, -0.0097, 0.1669], ["H", "2i", 0.0956, 0.3996, 0.6452], ["H", "2i", 0.1127, 0.4085, 0.8935], ["H", "2i", 0.1302, 0.2278, 0.7063], ["H", "2i", 0.1294, 0.823, 0.4601], ["H", "2i", 0.1774, 0.2553, 0.3788], ["H", "2i", 0.2375, 0.3811, 0.2662], ["H", "2i", 0.2308, 0.9912, 0.5309], ["H", "2i", 0.2571, 0.9211, 0.37], ["H", "2i", 0.2885, 0.3384, 0.6643], ["H", "2i", 0.3, 0.2042, 0.2647], ["H", "2i", 0.293, 0.6012, 0.4477], ["H", "2i", 0.3003, 0.215, 0.9485], ["H", "2i", 0.3013, 0.681, 0.6815], ["H", "2i", 0.3673, 0.3802, 0.0467], ["H", "2i", 0.4012, 0.8816, 0.9899], ["H", "2i", 0.4163, 0.7017, 0.3574], ["H", "2i", 0.4521, 0.3315, 0.905], ["H", "2i", 0.5007, 0.6261, 0.51], ["H", "2i", 0.4882, 0.888, 0.5519], ["P", "2i", 0.221, 0.6822, 0.9174], ["O", "2i", 0.0664, 0.6948, 0.8066], ["O", "2i", 0.291, 0.5529, 0.8484], ["N", "2i", 0.3587, 0.7788, 0.6744], ["N", "2i", 0.3525, 0.8197, 0.9017], ["S", "2i", 0.1937, 0.6721, 0.1022], ["S", "2i", 0.4898, 0.9745, 0.2062]], "relaxed_in": "r²SCAN+rVV10", "starting_structure": "a measured one from the Crystallography Open Database"}, "ground_state": {"method": "r²SCAN+rVV10", "program": "dft", "energy_above_hull_meV_per_atom": 104, "band_gap_eV": 3.93, "magnetic_order": "none"}, "notes_on_the_results": {"notes": ["The valence bands are as high at the zone-boundary point k = (0.5, −0.5, 0), to within 0.01 eV.", "Spin–orbit coupling doesn't change the gap in r²SCAN on this structure, and so is taken not to change HSE06's."]}, "run_times": {"this_property": ["HSE06 single point with band energies (80 atoms, 8 k-points, bands at 4 k-points): 38 s on 32 vCPUs (Intel Xeon).", "r²SCAN single point, 2 runs (80 atoms): 22 s (18 k-points) and 47 s (60 k-points) on 16 vCPUs (Intel Xeon).", "r²SCAN single point with band energies, 2 runs (80 atoms, 18 k-points): 41 s (bands at 29 k-points) and 47 s (bands at 84 k-points) on 16 vCPUs (Intel Xeon).", "r²SCAN+SOC single point with band energies (80 atoms, 18 k-points, with a search for the band edges over many further k-points): 51 s on 16 vCPUs (Intel Xeon).", "Together these used 76 vCPU-minutes.", "Of these, the runs added for a study of the band edges with spin–orbit coupling (methods run: r²SCAN, r²SCAN+SOC) used 55 vCPU-minutes.", "A calculation may also rest on runs that weren't added for it."]}}